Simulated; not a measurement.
{"formula": "ZrBr2Cl2", "space_group": "P2/c", "property": "refractive index and optical absorption", "method": {"name": "r²SCAN+rVV10 by independent particles, moved to HSE06's gap, without excitons, local fields, phonons or spin–orbit coupling", "program": "dft", "known_error": "In our tests on 54 crystals with direct gaps over 1.2 eV, it missed the refractive index measured below the gap by 3% on average, while Abbe numbers were about a quarter too high, and absorption near the edge was often only half the measured."}, "notes": ["Local fields would lower the index and the absorption most for light polarised perpendicular to its chains.", "The onsets rest on HSE06's gap, which is too narrow in such halides, and leave out excitons, which lower a real edge and so take back part of that error. In our tests on five, that gap lay from 1.5 eV under the measured edge of absorption to 0.3 above it.", "Coordinates of k are in the reciprocal axes of the conventional cell.", "The remaining notes are on the crystal's structure and ground state.", "The gap of a halide in r²SCAN+rVV10 is typically 25 to 35% too narrow, by our tests."], "caution": "Some of these results are doubtful; see the notes after them.", "values": {"refractive_index_at_long_wavelengths": 1.98, "electronic_permittivity": 3.93, "refractive_index_at_589_nm": 2.05, "refractive_index_at_589_nm_by_polarisation": {"along b": 2.01, "along a": 2.07, "perpendicular to the ab plane": 2.08}, "birefringence_at_long_wavelengths": 0.061, "birefringence_at_589_nm": 0.073, "abbe_number": 19, "onset_of_direct_absorption_at_1_per_μm_eV": 4.21, "onset_above_band_gap_eV": 0.15, "onset_of_direct_absorption_at_10_per_μm_eV": 4.5, "direct_absorption_at_589_nm_per_μm": 0, "efficiency_of_an_ideal_solar_cell_0.5_μm_thick_by_direct_absorption_percent": 0.0}, "structure": {"cell": {"a": 6.574, "b": 7.399, "c": 6.5, "beta": 109.8}, "sites": [["Zr", "2e", 0, 0.1723, 0.25], ["Br", "4g", 0.2384, 0.1186, 0.9983], ["Cl", "4g", 0.2497, 0.3712, 0.4796]], "relaxed_in": "r²SCAN+rVV10", "starting_structure": "a calculated one from the Open Quantum Materials Database"}, "ground_state": {"method": "r²SCAN+rVV10", "program": "dft", "energy_above_hull_meV_per_atom": 8, "magnetic_order": "none"}, "notes_on_the_results": {"notes": ["Every transition is moved up by 0.77 eV, which makes the least direct gap 4.21 eV, as in HSE06. The band gap in HSE06 is 4.06 eV, and without phonons nothing is absorbed between the two.", "The transition across r²SCAN+rVV10's least direct gap, at the zone-boundary point k = (0, 0.5, 0), is weak: its Kane energy 2|p|²/m is 0.94 eV, as a mean over polarisations. The first transition at that point whose mean Kane energy is 1 eV or more lies 1.13 eV higher.", "Some polarisation reaches 1 per μm at 4.21 eV, and at 4.37 eV all of them do, a spread of 0.16 eV. The first polarisation lies at 25° from c and the last along b, 90° apart.", "Up to 11 eV, the mean ε₂, smoothed by 0.1 eV, has peaks of 7.0 at 5.3 eV and 5.6 at 7.4 eV.", "Spin–orbit coupling, which is left out, narrows the band gap by 0.06 eV, and may move the onsets by as much.", "The remaining notes are on the crystal's structure and ground state.", "The crystal lies 8 meV per atom above another structure of this formula, one from OQMD in space group P2/c too but with its atoms arranged differently."]}, "run_times": {"this_property": ["HSE06 single point with band energies (10 atoms, 20 k-points, bands at 9 k-points): 20 s on 16 vCPUs (Intel Xeon).", "r²SCAN+rVV10 single point with independent-particle optics (10 atoms, 60 k-points, 30-point k-mesh for the optics, 103 bands, k·p interpolation between the k-points): 1.9 min on 4 vCPUs (Intel Xeon).", "r²SCAN+rVV10 single point with independent-particle optics (10 atoms, 60 k-points, 1 k-point for the optics, 33 empty bands): 34 s on 4 vCPUs (Intel Xeon).", "Together these used 15 vCPU-minutes."]}}